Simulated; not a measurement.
{"formula": "Ti2Nb5Mo4", "space_group": "C2/m", "property": "electric field gradients and quadrupole couplings", "method": {"name": "r²SCAN", "program": "dft", "known_error": "In our tests on 74 crystals, 83 quadrupole couplings of various elements lay typically 10% from the measured ones, and within 25% four times in five, though small ones can be far off."}, "notes": ["The gradients are for atoms at rest. Vzz is the tensor's principal value of largest size. A coupling is the size of eQVzz/h, for the isotope's tabulated quadrupole moment Q (Stone, IAEA, INDC(NDS)-0833, 2021). A site's number counts its element's sites in the structure's order."], "caution": "Some of these results are doubtful; see the notes after them.", "structure": {"cell": {"a": 16.294, "b": 3.229, "c": 7.347, "beta": 107.1}, "sites": [["Ti", "4i", 0.085, 0, 0.4485], ["Nb", "2a", 0, 0, 0], ["Nb", "4i", 0.1767, 0, 0.9045], ["Nb", "4i", 0.2659, 0, 0.3581], ["Mo", "4i", 0.3651, 0, 0.8182], ["Mo", "4i", 0.4525, 0, 0.2737]], "relaxed_in": "r²SCAN", "starting_structure": "a calculated one from the Alexandria database"}, "values": {"sites": {"Ti": {"Vzz_1e21_V_per_m2": -0.76, "asymmetry": 0.75, "isotope": "49Ti", "quadrupole_coupling_size_MHz": 4.56, "highest_NQR_line_MHz": 0.919}, "Nb1": {"Vzz_1e21_V_per_m2": -3.2, "asymmetry": 0.92, "Vzz_axis": "at 88° to its shortest bond (to Mo)", "isotope": "93Nb", "quadrupole_coupling_size_MHz": 24.7, "highest_NQR_line_MHz": 3.82}, "Nb2": {"Vzz_1e21_V_per_m2": -1.85, "asymmetry": 0.85, "Vzz_axis": "at 80° to its shortest bond (to Mo)", "isotope": "93Nb", "quadrupole_coupling_size_MHz": 14.3, "highest_NQR_line_MHz": 2.25}, "Nb3": {"Vzz_1e21_V_per_m2": 1.13, "asymmetry": 0.29, "Vzz_axis": "at 80° to its shortest bond (to Mo)", "isotope": "93Nb", "quadrupole_coupling_size_MHz": 8.74, "highest_NQR_line_MHz": 1.45}, "Mo1": {"Vzz_1e21_V_per_m2": -1.6, "asymmetry": 0.92, "isotope": "95Mo", "quadrupole_coupling_size_MHz": 0.851, "highest_NQR_line_MHz": 0.228}, "Mo2": {"Vzz_1e21_V_per_m2": 2.67, "asymmetry": 0.48, "isotope": "95Mo", "quadrupole_coupling_size_MHz": 1.42, "highest_NQR_line_MHz": 0.409}}}, "ground_state": {"method": "r²SCAN", "program": "dft", "energy_above_hull_meV_per_atom": 31, "magnetic_order": "none"}, "notes_on_the_results": {"notes": ["At Nb3, a coarser mesh of k-points changes the gradient by 9%.", "By Löwdin's projections, Nb1's d orbitals hold 4.29 electrons, and dxy + dx²−y² − (dxz + dyz)/2 − dz² is +0.01, with z along the axis of Vzz; Nb2's d orbitals hold 4.34 electrons, and dxy + dx²−y² − (dxz + dyz)/2 − dz² is +0.03, with z along the axis of Vzz; Nb3's d orbitals hold 4.39 electrons, and dxy + dx²−y² − (dxz + dyz)/2 − dz² is 0.00, with z along the axis of Vzz. These counts move charge from anions to cations, so they compare only between sites with like neighbours, and to about 0.03 electron. A positive imbalance makes Vzz more positive, but uneven p orbitals, which aren't counted, often outweigh it.", "At Ti, Mo1 and Mo2, a coarser mesh of k-points may change the gradient by up to a quarter, or by 0.04 × 10²¹ V/m² where it is small.", "Where the asymmetry is near 1, Vzz's sign and axis say little."]}, "run_times": {"this_property": ["r²SCAN single point with electric field gradients, 2 runs (11 atoms): 12 s (525 k-points) and 26 s (1,323 k-points) on 16 vCPUs (AMD EPYC).", "r²SCAN single point (11 atoms, 525 k-points): 19 s on 16 vCPUs (AMD EPYC).", "Together these used 15 vCPU-minutes."]}}